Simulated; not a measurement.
{"formula": "Na2S2O3", "space_group": "P2_1/c", "property": "infrared spectrum", "method": {"name": "r²SCAN, from the harmonic vibrations at Γ and the Born charges", "program": "dft", "known_error": "In our tests of r²SCAN on 200 measured infrared and Raman lines of 41 crystals, half of the frequencies were within 1.6% and nine in ten within 7%, soft ones worst, but no intensity was compared with a measurement."}, "notes": ["By symmetry, the optical modes are 21Ag + 21Bg, seen in Raman spectra alone; and 20Au + 19Bu, seen in infrared spectra alone.", "Only a few kinds of bond are examined in naming a mode's motion, so it may also stretch others.", "The lines are at their harmonic, transverse frequencies. Stability away from Γ wasn't calculated. Intensities are areas, averaged over directions and for a mole of the formula as it's written. A relative one has the largest as 100, and is null where symmetry forbids the line. Brackets give the direction of the field that is absorbed. Only the main shares of the kinetic energy are given.", "The remaining notes are on the crystal's structure and ground state.", "The gap in r²SCAN is typically 20 to 30% too narrow, by our tests."], "values": {"infrared_active_lines": 39, "strongest_line_cm-1": 1118, "its_intensity_km_per_mol": 602, "total_intensity_km_per_mol": 2687, "highest_polar_longitudinal_frequency_cm-1": 1175, "lines": [{"frequency_cm-1": 63, "symmetry": "Ag", "relative_intensity": null, "raman_active": true, "kinetic_energy": "O 53%, S 34%", "motion": "shifts S₂O₃ groups"}, {"frequency_cm-1": 73, "symmetry": "Bg", "relative_intensity": null, "raman_active": true, "kinetic_energy": "S 48%, Na 30%, O 22%"}, {"frequency_cm-1": 79, "symmetry": "Au (∥ b)", "relative_intensity": 0, "raman_active": false, "kinetic_energy": "S 54%, O 23%, Na 22%", "motion": "shifts S₂O₃ groups"}, {"frequency_cm-1": 81, "symmetry": "Ag", "relative_intensity": null, "raman_active": true, "kinetic_energy": "S 48%, Na 36%, O 16%"}, {"frequency_cm-1": 87, "symmetry": "Bg", "relative_intensity": null, "raman_active": true, "kinetic_energy": "O 47%, S 41%", "motion": "shifts S₂O₃ groups"}, {"frequency_cm-1": 91, "symmetry": "Bu (⊥ b)", "relative_intensity": 4, "raman_active": false, "kinetic_energy": "S 44%, O 29%, Na 27%", "motion": "turns S₂O₃ groups"}, {"frequency_cm-1": 93, "symmetry": "Ag", "relative_intensity": null, "raman_active": true, "kinetic_energy": "O 47%, Na 31%, S 22%"}, {"frequency_cm-1": 96, "symmetry": "Au (∥ b)", "relative_intensity": 0, "raman_active": false, "kinetic_energy": "S 45%, Na 39%, O 16%"}, {"frequency_cm-1": 100, "symmetry": "Bu (⊥ b)", "relative_intensity": 0, "raman_active": false, "kinetic_energy": "Na 49%, O 43%"}, {"frequency_cm-1": 103, "symmetry": "Bg", "relative_intensity": null, "raman_active": true, "kinetic_energy": "S 39%, O 34%, Na 26%", "motion": "shifts S₂O₃ groups"}, {"frequency_cm-1": 108, "symmetry": "Au (∥ b)", "relative_intensity": 0, "raman_active": false, "kinetic_energy": "O 72%, S 15%", "motion": "turns S₂O₃ groups"}, {"frequency_cm-1": 109, "symmetry": "Ag", "relative_intensity": null, "raman_active": true, "kinetic_energy": "Na 40%, O 36%, S 24%"}, {"frequency_cm-1": 111, "symmetry": "Au (∥ b)", "relative_intensity": 1, "raman_active": false, "kinetic_energy": "Na 40%, O 38%, S 22%"}, {"frequency_cm-1": 116, "symmetry": "Bg", "relative_intensity": null, "raman_active": true, "kinetic_energy": "S 40%, Na 34%, O 26%"}, {"frequency_cm-1": 117, "symmetry": "Bu (⊥ b)", "relative_intensity": 2, "raman_active": false, "kinetic_energy": "Na 43%, S 31%, O 26%"}, {"frequency_cm-1": 124, "symmetry": "Bu (⊥ b)", "relative_intensity": 3, "raman_active": false, "kinetic_energy": "O 54%, Na 30%, S 16%", "motion": "turns S₂O₃ groups"}, {"frequency_cm-1": 125, "symmetry": "Ag", "relative_intensity": null, "raman_active": true, "kinetic_energy": "Na 89%"}, {"frequency_cm-1": 126, "symmetry": "Bg", "relative_intensity": null, "raman_active": true, "kinetic_energy": "O 56%, Na 34%"}, {"frequency_cm-1": 136, "symmetry": "Au (∥ b)", "relative_intensity": 4, "raman_active": false, "kinetic_energy": "Na 42%, O 37%, S 20%"}, {"frequency_cm-1": 136, "symmetry": "Ag", "relative_intensity": null, "raman_active": true, "kinetic_energy": "O 45%, Na 35%, S 20%"}, {"frequency_cm-1": 137, "symmetry": "Ag", "relative_intensity": null, "raman_active": true, "kinetic_energy": "Na 40%, O 34%, S 27%"}, {"frequency_cm-1": 139, "symmetry": "Bg", "relative_intensity": null, "raman_active": true, "kinetic_energy": "O 53%, Na 24%, S 23%"}, {"frequency_cm-1": 140, "symmetry": "Au (∥ b)", "relative_intensity": 0, "raman_active": false, "kinetic_energy": "Na 60%, O 24%, S 15%"}, {"frequency_cm-1": 155, "symmetry": "Bu (⊥ b)", "relative_intensity": 3, "raman_active": false, "kinetic_energy": "Na 61%, S 24%, O 15%"}, {"frequency_cm-1": 156, "symmetry": "Bu (⊥ b)", "relative_intensity": 3, "raman_active": false, "kinetic_energy": "O 48%, Na 33%, S 19%"}, {"frequency_cm-1": 157, "symmetry": "Bg", "relative_intensity": null, "raman_active": true, "kinetic_energy": "Na 60%, S 26%"}, {"frequency_cm-1": 160, "symmetry": "Ag", "relative_intensity": null, "raman_active": true, "kinetic_energy": "S 54%, Na 37%"}, {"frequency_cm-1": 171, "symmetry": "Ag", "relative_intensity": null, "raman_active": true, "kinetic_energy": "Na 73%, O 19%"}, {"frequency_cm-1": 172, "symmetry": "Bg", "relative_intensity": null, "raman_active": true, "kinetic_energy": "Na 39%, O 35%, S 26%"}, {"frequency_cm-1": 172, "symmetry": "Au (∥ b)", "relative_intensity": 6, "raman_active": false, "kinetic_energy": "Na 78%"}, {"frequency_cm-1": 176, "symmetry": "Au (∥ b)", "relative_intensity": 0, "raman_active": false, "kinetic_energy": "S 42%, Na 30%, O 29%", "motion": "turns S₂O₃ groups"}, {"frequency_cm-1": 179, "symmetry": "Ag", "relative_intensity": null, "raman_active": true, "kinetic_energy": "Na 62%, S 24%"}, {"frequency_cm-1": 179, "symmetry": "Bu (⊥ b)", "relative_intensity": 3, "raman_active": false, "kinetic_energy": "Na 61%, S 29%"}, {"frequency_cm-1": 187, "symmetry": "Bu (⊥ b)", "relative_intensity": 11, "raman_active": false, "kinetic_energy": "Na 80%"}, {"frequency_cm-1": 189, "symmetry": "Bg", "relative_intensity": null, "raman_active": true, "kinetic_energy": "Na 94%"}, {"frequency_cm-1": 192, "symmetry": "Ag", "relative_intensity": null, "raman_active": true, "kinetic_energy": "Na 67%, O 27%"}, {"frequency_cm-1": 193, "symmetry": "Au (∥ b)", "relative_intensity": 3, "raman_active": false, "kinetic_energy": "Na 84%"}, {"frequency_cm-1": 194, "symmetry": "Bu (⊥ b)", "relative_intensity": 17, "raman_active": false, "kinetic_energy": "Na 68%, O 17%, S 15%"}, {"frequency_cm-1": 200, "symmetry": "Bg", "relative_intensity": null, "raman_active": true, "kinetic_energy": "Na 81%"}, {"frequency_cm-1": 202, "symmetry": "Au (∥ b)", "relative_intensity": 1, "raman_active": false, "kinetic_energy": "Na 75%, O 20%"}, {"frequency_cm-1": 209, "symmetry": "Bg", "relative_intensity": null, "raman_active": true, "kinetic_energy": "Na 78%"}, {"frequency_cm-1": 218, "symmetry": "Au (∥ b)", "relative_intensity": 12, "raman_active": false, "kinetic_energy": "Na 82%"}, {"frequency_cm-1": 223, "symmetry": "Ag", "relative_intensity": null, "raman_active": true, "kinetic_energy": "Na 72%, O 18%"}, {"frequency_cm-1": 237, "symmetry": "Bg", "relative_intensity": null, "raman_active": true, "kinetic_energy": "Na 83%"}, {"frequency_cm-1": 244, "symmetry": "Bu (⊥ b)", "relative_intensity": 10, "raman_active": false, "kinetic_energy": "Na 85%"}, {"frequency_cm-1": 324, "symmetry": "Bu (⊥ b)", "relative_intensity": 0, "raman_active": false, "kinetic_energy": "O 72%, S 27%", "motion": "bends S₂O₃ groups"}, {"frequency_cm-1": 324, "symmetry": "Ag", "relative_intensity": null, "raman_active": true, "kinetic_energy": "O 71%, S 28%", "motion": "bends S₂O₃ groups"}, {"frequency_cm-1": 334, "symmetry": "Bg", "relative_intensity": null, "raman_active": true, "kinetic_energy": "O 74%, S 25%", "motion": "bends S₂O₃ groups"}, {"frequency_cm-1": 337, "symmetry": "Au (∥ b)", "relative_intensity": 0, "raman_active": false, "kinetic_energy": "O 74%, S 25%", "motion": "bends S₂O₃ groups"}, {"frequency_cm-1": 364, "symmetry": "Ag", "relative_intensity": null, "raman_active": true, "kinetic_energy": "O 72%, S 26%", "motion": "bends S₂O₃ groups"}, {"frequency_cm-1": 366, "symmetry": "Au (∥ b)", "relative_intensity": 0, "raman_active": false, "kinetic_energy": "O 75%, S 23%", "motion": "bends S₂O₃ groups"}, {"frequency_cm-1": 366, "symmetry": "Bg", "relative_intensity": null, "raman_active": true, "kinetic_energy": "O 75%, S 24%", "motion": "bends S₂O₃ groups"}, {"frequency_cm-1": 366, "symmetry": "Bu (⊥ b)", "relative_intensity": 0, "raman_active": false, "kinetic_energy": "O 73%, S 25%", "motion": "bends S₂O₃ groups"}, {"frequency_cm-1": 446, "symmetry": "Ag", "relative_intensity": null, "raman_active": true, "kinetic_energy": "S 66%, O 34%"}, {"frequency_cm-1": 449, "symmetry": "Bu (⊥ b)", "relative_intensity": 0, "raman_active": false, "kinetic_energy": "S 65%, O 35%"}, {"frequency_cm-1": 450, "symmetry": "Bg", "relative_intensity": null, "raman_active": true, "kinetic_energy": "S 64%, O 35%"}, {"frequency_cm-1": 453, "symmetry": "Au (∥ b)", "relative_intensity": 0, "raman_active": false, "kinetic_energy": "S 63%, O 37%"}, {"frequency_cm-1": 524, "symmetry": "Bu (⊥ b)", "relative_intensity": 6, "raman_active": false, "kinetic_energy": "O 77%, S 22%", "motion": "bends S₂O₃ groups"}, {"frequency_cm-1": 525, "symmetry": "Ag", "relative_intensity": null, "raman_active": true, "kinetic_energy": "O 78%, S 22%", "motion": "bends S₂O₃ groups"}, {"frequency_cm-1": 528, "symmetry": "Au (∥ b)", "relative_intensity": 2, "raman_active": false, "kinetic_energy": "O 78%, S 22%", "motion": "bends S₂O₃ groups"}, {"frequency_cm-1": 531, "symmetry": "Bg", "relative_intensity": null, "raman_active": true, "kinetic_energy": "O 79%, S 21%", "motion": "bends S₂O₃ groups"}, {"frequency_cm-1": 549, "symmetry": "Au (∥ b)", "relative_intensity": 1, "raman_active": false, "kinetic_energy": "O 79%, S 21%", "motion": "bends S₂O₃ groups"}, {"frequency_cm-1": 552, "symmetry": "Bg", "relative_intensity": null, "raman_active": true, "kinetic_energy": "O 79%, S 21%", "motion": "bends S₂O₃ groups"}, {"frequency_cm-1": 554, "symmetry": "Bu (⊥ b)", "relative_intensity": 5, "raman_active": false, "kinetic_energy": "O 80%, S 20%", "motion": "bends S₂O₃ groups"}, {"frequency_cm-1": 554, "symmetry": "Ag", "relative_intensity": null, "raman_active": true, "kinetic_energy": "O 80%, S 20%", "motion": "bends S₂O₃ groups"}, {"frequency_cm-1": 651, "symmetry": "Au (∥ b)", "relative_intensity": 33, "raman_active": false, "kinetic_energy": "S 60%, O 40%"}, {"frequency_cm-1": 652, "symmetry": "Bg", "relative_intensity": null, "raman_active": true, "kinetic_energy": "S 59%, O 41%"}, {"frequency_cm-1": 658, "symmetry": "Ag", "relative_intensity": null, "raman_active": true, "kinetic_energy": "S 58%, O 42%"}, {"frequency_cm-1": 665, "symmetry": "Bu (⊥ b)", "relative_intensity": 41, "raman_active": false, "kinetic_energy": "S 56%, O 43%"}, {"frequency_cm-1": 999, "symmetry": "Au (∥ b)", "relative_intensity": 26, "raman_active": false, "kinetic_energy": "O 85%", "motion": "stretches S–O symmetrically"}, {"frequency_cm-1": 1000, "symmetry": "Ag", "relative_intensity": null, "raman_active": true, "kinetic_energy": "O 85%", "motion": "stretches S–O symmetrically"}, {"frequency_cm-1": 1002, "symmetry": "Bg", "relative_intensity": null, "raman_active": true, "kinetic_energy": "O 86%", "motion": "stretches S–O symmetrically"}, {"frequency_cm-1": 1004, "symmetry": "Bu (⊥ b)", "relative_intensity": 56, "raman_active": false, "kinetic_energy": "O 84%, S 16%", "motion": "stretches S–O symmetrically"}, {"frequency_cm-1": 1118, "symmetry": "Bu (⊥ b)", "relative_intensity": 100, "raman_active": false, "kinetic_energy": "O 57%, S 43%", "motion": "stretches S–O antisymmetrically"}, {"frequency_cm-1": 1123, "symmetry": "Au (∥ b)", "relative_intensity": 0, "raman_active": false, "kinetic_energy": "O 57%, S 43%", "motion": "stretches S–O antisymmetrically"}, {"frequency_cm-1": 1137, "symmetry": "Au (∥ b)", "relative_intensity": 66, "raman_active": false, "kinetic_energy": "O 57%, S 43%", "motion": "stretches S–O antisymmetrically"}, {"frequency_cm-1": 1139, "symmetry": "Ag", "relative_intensity": null, "raman_active": true, "kinetic_energy": "O 57%, S 43%", "motion": "stretches S–O antisymmetrically"}, {"frequency_cm-1": 1141, "symmetry": "Bg", "relative_intensity": null, "raman_active": true, "kinetic_energy": "O 57%, S 43%", "motion": "stretches S–O antisymmetrically"}, {"frequency_cm-1": 1159, "symmetry": "Ag", "relative_intensity": null, "raman_active": true, "kinetic_energy": "O 57%, S 43%", "motion": "stretches S–O antisymmetrically"}, {"frequency_cm-1": 1159, "symmetry": "Bg", "relative_intensity": null, "raman_active": true, "kinetic_energy": "O 57%, S 43%", "motion": "stretches S–O antisymmetrically"}, {"frequency_cm-1": 1161, "symmetry": "Bu (⊥ b)", "relative_intensity": 23, "raman_active": false, "kinetic_energy": "O 57%, S 43%", "motion": "stretches S–O antisymmetrically"}]}, "structure": {"cell": {"a": 8.48, "b": 8.077, "c": 6.4, "beta": 96.81}, "sites": [["Na", "4e", 0.0464, 0.1967, 0.1236], ["Na", "4e", 0.4177, 0.6261, 0.7046], ["S", "4e", 0.2331, 0.5479, 0.2044], ["S", "4e", 0.2883, 0.1047, 0.4753], ["O", "4e", 0.1182, 0.0372, 0.824], ["O", "4e", 0.1634, 0.7041, 0.1163], ["O", "4e", 0.3834, 0.5857, 0.3394]], "relaxed_in": "r²SCAN", "starting_structure": "a measured one from the Crystallography Open Database"}, "ground_state": {"method": "r²SCAN", "program": "dft", "energy_above_hull_meV_per_atom": 44, "magnetic_order": "none"}, "notes_on_the_results": {"notes": ["The Born charges, as means over directions and each element's atoms, are 1.13 for Na, 1.03 for S and −1.44 for O. A line's dipole needn't follow from the mean Born charges, since their principal values run from −1.48 to 3.79 for S and from −2.35 to −0.90 for O."]}, "run_times": {"this_property": ["r²SCAN DFPT Γ-point phonons, permittivity and Born charges with their ground state (28 atoms, 24 k-points, further k-points of its own for the field's response): 1.9 min on 16 vCPUs (Intel Xeon)."]}}